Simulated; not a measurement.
{"formula": "CaU2Si2O10(OH)2·5H2O", "space_group": "P2_1", "property": "spin–orbit splittings at the band edges", "method": {"name": "r²SCAN with spin–orbit coupling", "program": "dft", "known_error": "In our tests on 11 semiconductors with no atom heavier than tellurium, r²SCAN's split-off energies were typically 5% under the measured ones (in Carrier and Wei, arXiv:cond-mat/0403409), while its gaps are usually too narrow, and its spin splittings have had only one test against measurement (Sakano et al., arXiv:1205.3005)."}, "notes": ["The bands, and so the gap, were made self-consistent with spin–orbit coupling, with no atom moved.", "Coordinates of k are in the reciprocal axes of the conventional cell.", "The remaining notes are on the crystal's structure and ground state.", "Where empty 5f levels set the gap, that in r²SCAN can be far narrower than a hybrid functional's, and we haven't tested it against measurement.", "With spin–orbit coupling a gap in r²SCAN is usually too narrow, so it needn't be nearer the real one than the gap without."], "caution": "The crystal's structure or ground state is in some doubt; see the notes after the results.", "values": {"r²SCAN_gap_without_the_coupling_eV": 2.37, "r²SCAN_gap_with_the_coupling_eV": 2.06, "valence_top_at": "zone-boundary point k = (0.5, 0, 0)", "conduction_bottom_at": "zone-boundary point k = (0.5, 0, 0)", "valence_spin_splitting_meV": 0, "valence_spin_splitting_coefficient_α_eV_Å": "under 0.05", "conduction_spin_splitting_meV": 1, "conduction_spin_splitting_coefficient_α_eV_Å": "under 0.05"}, "structure": {"cell": {"a": 6.676, "b": 7.012, "c": 15.834, "beta": 97.88}, "sites": [["Ca", "2a", 0.2319, 0.0074, 0.2322], ["U", "2a", 0.3637, 0.899, 0.9937], ["U", "2a", 0.3655, 0.9654, 0.4952], ["H", "2a", 0.0322, 0.5325, 0.6279], ["H", "2a", 0.03, 0.3357, 0.3404], ["H", "2a", 0.1483, 0.3358, 0.8231], ["H", "2a", 0.0761, 0.3443, 0.1218], ["H", "2a", 0.1843, 0.5903, 0.7095], ["H", "2a", 0.1762, 0.1208, 0.71], ["H", "2a", 0.2148, 0.4376, 0.1973], ["H", "2a", 0.265, 0.606, 0.3062], ["H", "2a", 0.2835, 0.0696, 0.7999], ["H", "2a", 0.4197, 0.7469, 0.7932], ["H", "2a", 0.4332, 0.7665, 0.6959], ["H", "2a", 0.4585, 0.6587, 0.2652], ["Si", "2a", 0.1582, 0.3999, 0.9628], ["Si", "2a", 0.1578, 0.4639, 0.4674], ["O", "2a", 0.0276, 0.8963, 0.9826], ["O", "2a", 0.026, 0.9725, 0.477], ["O", "2a", 0.0407, 0.5818, 0.6869], ["O", "2a", 0.0672, 0.4063, 0.8603], ["O", "2a", 0.0769, 0.4595, 0.3639], ["O", "2a", 0.1516, 0.317, 0.1782], ["O", "2a", 0.264, 0.1734, 0.7583], ["O", "2a", 0.3107, 0.6635, 0.2561], ["O", "2a", 0.3147, 0.2218, 0.9806], ["O", "2a", 0.3124, 0.6436, 0.4819], ["O", "2a", 0.3146, 0.2901, 0.4957], ["O", "2a", 0.3147, 0.5746, 0.9901], ["O", "2a", 0.357, 0.8889, 0.8777], ["O", "2a", 0.357, 0.984, 0.3799], ["O", "2a", 0.375, 0.9161, 0.1091], ["O", "2a", 0.3807, 0.9441, 0.6103], ["O", "2a", 0.4424, 0.6741, 0.7426]], "relaxed_in": "r²SCAN", "starting_structure": "a measured one from the Crystallography Open Database"}, "ground_state": {"method": "r²SCAN", "program": "dft", "energy_above_hull_meV_per_atom": 0, "magnetic_order": "none"}, "notes_on_the_results": {"notes": ["Without the coupling, the valence edge at the zone-boundary point k = (0.5, 0, 0) has three levels within 161 meV. With it, the second pair of levels there lies 118 meV lower than the first, and the third 397 meV lower. The closest fit to one threefold level has a split-off energy of 319 meV. That doesn't count as a value, since without the coupling another level lies only 153 meV beyond them, and may be among those pairs.", "Without the coupling, the conduction edge isn't a threefold level that lies clear of the other bands, so it gets no split-off energy.", "Spins at the valence edge: the band's two branches lie within 1 meV of each other. Near the zone-boundary point k = (0.5, 0, 0) they have no splitting that is linear in k, or one with a coefficient under 0.05 eV Å. The fit gives about 0.030, which is too small to be resolved here.", "Spins at the conduction edge: the band's two branches lie 1.4 meV apart. The edge lies 0.088 Å⁻¹ from the zone-boundary point k = (0.5, 0, −0.5), where time reversal makes them meet, and under 1 meV lower than the band there. Near that point they have no splitting that is linear in k, or one with a coefficient under 0.05 eV Å. The fit gives about 0.009, which is too small to be resolved here.", "The remaining notes are on the crystal's structure and ground state.", "The ground state's band edges weren't searched for again with spin–orbit coupling, so its gap with that may be too wide."]}, "run_times": {"this_property": ["r²SCAN+SOC single point with band energies (68 atoms, 18 k-points, with a search for the band edges over many further k-points): 5.9 min on 16 vCPUs (Intel Xeon)."]}}